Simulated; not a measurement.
{"property": "core-level binding energies and their shifts (XPS)", "surface": "α-quartz SiO₂(0001) with 9.7 geminal silanols per nm²", "species": "CF2 (difluorocarbene), after a reaction on the surface. It has become CHF2O (with OH from the slab, bonded to the surface's Si). Within the slab 1 Si–O bond opened.", "structure_from": "r²SCAN+rVV10 in our DFT code relaxed it, after a search with a learned potential. That search was for the whole adsorbate and met this product on the way, so other products may lie lower, and the barrier to it wasn't calculated. In that functional it lies at -1.34 eV from the clean slab and the free adsorbate.", "series": ["Core levels of the products of the adsorption of CFx on α-quartz SiO₂(0001) with 9.7 geminal silanols per nm², changing the number of F", "Core levels of the products of the adsorption of CF2 on hydroxylated SiO₂, changing its form and face", "Core levels of the products of the adsorption of CF2 on α-quartz SiO₂(0001), changing how the surface is ended"], "slab": "The slab was cut from the bulk crystal, with five planes of Si. Its lowest layers are held at the bulk's places, and their cut bonds are capped with OH. Its top was annealed with the learned potential PET-MAD-S 1.6, and r²SCAN+rVV10 then chose among several forms. Here its cell has 35 Si, 84 O, 28 H, C and 2 F in all, on 1.44 nm², which makes 0.70 of the added species per nm².", "definition": "A binding energy is the energy that takes one electron out of that atom's core shell, with the other electrons relaxed and the nuclei held, as in the main line of an X-ray photoelectron spectrum (XPS). It counts from the clean face's vacuum level, with the substrate's own lines held where they are on the clean face, as spectra are aligned in practice. A measured spectrum counts from the sample's Fermi level, and so lies several eV lower, so it's the distances between the lines here, the substrate's included, that compare with one. A shift is this line less the other, so that a positive one is a higher binding energy. Its initial-state part is the change in the depth of the shell's Kohn–Sham level without a hole, and its final-state part is the rest, which is negative where the hole is better screened. Satellites, multiplets and vibrations are left out.", "method": "Plane-wave PAW DFT in VASP 6.6.1, in r²SCAN, HSE06 and PBEsol, all on that one structure, with a cutoff of 450 eV, real-space projectors, Gaussian smearing of 0.05 eV, the Γ point, and the Coulomb kernel cut off across the vacuum. The PAW files are Si_GW, O, H, C and F. Each energy is the difference of two self-consistent total energies, with and without the hole (ΔSCF). The hole is spherical and has no spin, and the rest of the core is frozen. The runs have no spin. The electron leaves the slab. Our own classical correction turns the thin slab, with a hole in every cell, into a thick solid with one hole. It treats the hole as a charge in a layered dielectric (after Komsa and Pasquarello, Phys. Rev. Lett. 110, 095505, 2013), whose permittivity is the slab's own answer to a field in r²SCAN. With a hole the bands' fillings are held, with few or no empty bands, so VASP's warnings of too few bands and of their order are expected. The energy is minimised until a step gains under 3 meV, or for at most 16 steps (twice, if those still gain over 30), in PBEsol from the ground state's orbitals, and then in each other functional from the last one's. That aims at the state which grows out of the ground state, though where the hole pulls an empty level down, electrons can drift into it. Charges are Bader's, from critic2, and count the hole's own. They're only a rough guide to a shift, since a hole makes its atom's basin swell, and the border between two atoms of one element moves easily. So a species' gain of Bader electrons overstates what the hole draws from the slab, most of all where its atom is bonded to the surface. A bond here is a distance within about 0.4 Å of the sum of two covalent radii.", "scale": "The calculation gives only differences, so each functional is made to match one measured line of each element, which no shift depends on: C 1s at 290.84 eV in CH4 gas (as given by Wang and Chong, 2025); F 1s at 694.31 eV in HF gas (as given by Beach, 1985); Si 2p3/2 at 107.1 eV in SiH4 gas (our estimate from the 107.3 eV that Ozaki et al., 2016 give for Si 2p, which we take for the doublet's centre); O 1s at 539.9 eV in H2O gas (as given by Ozaki et al., 2016).", "known_errors": "Our lab check was on OH, water and small molecules on oxides, half of them on TiO₂. r²SCAN missed 14 measured shifts between two lines of one element in one sample by 0.30 eV on average, or 11% of their mean size (HSE06 by 0.31 eV and PBEsol by 0.29 eV), and by 1.1 at most, and had the right sign in 14 of the 14 of 0.2 eV or more. It missed 4 distances between lines of unlike elements by 0.34 eV on average, or 0.16% (HSE06 by 0.26 eV and PBEsol by 0.53 eV), and by 0.5 at most. That met our own marks. It had no case like this one, with such a species on this sort of substrate, so these values' errors may be larger. On the molecules by which we chose the PAW files, r²SCAN's shifts differed on average from those of all-electron PySCF, whose whole core relaxes, by 0.05 eV for C (1%; 10 molecules; 0.03 eV in the final-state part alone), 0.03 eV for F (3%; 8 molecules; 0.01 eV in the final-state part alone), 0.18 eV for Si (7%; 6 molecules; 0.11 eV in the final-state part alone) and 0.03 eV for O (2%; 8 molecules; 0.05 eV in the final-state part alone). In tests on a few insulators and semiconductors, a line moved by 0.03 eV on average and 0.16 at most with the holes twice as far apart, at the same coverage (21 holes, in PBEsol); by 0.03 eV on average and 0.10 at most with a thicker slab (9 holes, in PBEsol); by 0.01 eV on average and 0.08 at most with a finer k-mesh (15 holes, in PBEsol); by 0.03 eV on average and 0.13 at most with a cutoff of 600 eV and exact projectors (9 holes, in r²SCAN). Between our thin slabs of one compound, the distance of the substrate's own lines from each other varies by up to about 0.4 eV (0.7 in SrTiO₃). No shift of a surface species from a free molecule was checked against measurements, and such a one also has the error of the face's vacuum level. The lines are for this coverage, and include the field of the species in the other cells. In three PBEsol tests outside metals, a quarter of the coverage moved a line by 0.14 to 0.37 eV, or 14 to 27% of the species' change to the vacuum level. A line also depends on its structure: bonds 0.02 Å shorter moved one molecule's Hf 4f by 0.22 eV.", "substrate": {"about": "Its own lines are of a hole on one atom near the clean slab's middle, which is only 5 Å under its outermost atoms, moved by their initial-state shifts to the mean of that element's atoms there.", "binding_energy_eV": {"Si 2p3/2": {"r²SCAN": 108.69, "HSE06": 108.74, "PBEsol": 108.44}, "O 1s": {"r²SCAN": 538.0, "HSE06": 537.98, "PBEsol": 537.98}}, "electronic_permittivity_in_the_slab's_middle_in_r²SCAN": 2.4, "change_of_the_vacuum_level_from_the_clean_face's_in_r²SCAN_eV": 0.25}, "lines": [{"line": "C 1s", "atom": "C1", "which_is": "C in CF2, bonded to 2 F, and to O and Si of the surface", "atoms_like_it_with_itself": 1, "bond_lengths_ang": {"F": [1.37, 1.39], "surface O": [1.36], "surface Si": [1.91]}, "height_over_the_clean_face's_outermost_heavy_atom_ang": 0.6, "binding_energy_eV": {"r²SCAN": 295.98, "HSE06": 296.21, "PBEsol": 295.87}, "shifts": [{"from": "free CF2's C bonded to 2 F", "eV": {"r²SCAN": -2.22, "HSE06": -2.36, "PBEsol": -2.25}, "initial-state_part_in_r²SCAN_eV": 0.19, "final-state_part_in_r²SCAN_eV": -2.41}], "in_r²SCAN": {"bader_charge_without_and_with_the_hole_e": [1.16, 0.51], "species'_gain_of_bader_electrons_with_the_hole": 0.81, "correction_for_the_hole's_images_already_included_eV": 2.42}}, {"line": "F 1s", "atom": "F2", "which_is": "F in CF2, bonded to C", "atoms_like_it_with_itself": 2, "bond_lengths_ang": {"C": [1.39]}, "height_over_the_clean_face's_outermost_heavy_atom_ang": 1.3, "binding_energy_eV": {"r²SCAN": 692.38, "HSE06": 692.39, "PBEsol": 692.37}, "shifts": [{"from": "free CF2's F bonded to C", "eV": {"r²SCAN": -3.11, "HSE06": -3.07, "PBEsol": -3.16}, "initial-state_part_in_r²SCAN_eV": -1.66, "final-state_part_in_r²SCAN_eV": -1.45}], "in_r²SCAN": {"bader_charge_without_and_with_the_hole_e": [-0.67, 0.06], "species'_gain_of_bader_electrons_with_the_hole": 0.26, "range_of_the_like_atoms'_initial-state_shifts_from_this_one_eV": [0.0, 0.13], "correction_for_the_hole's_images_already_included_eV": 2.48}}, {"line": "Si 2p3/2", "atom": "Si3", "which_is": "surface Si bonded to 3 O, and to C of the species", "atoms_like_it_with_itself": 1, "bond_lengths_ang": {"O": [1.61, 1.62, 1.62], "species C": [1.91]}, "height_over_the_clean_face's_outermost_heavy_atom_ang": -1.0, "binding_energy_eV": {"r²SCAN": 108.28, "HSE06": 108.37, "PBEsol": 108.06}, "shifts": [{"from": "the substrate's own line", "eV": {"r²SCAN": -0.41, "HSE06": -0.37, "PBEsol": -0.37}, "initial-state_part_in_r²SCAN_eV": -0.35, "final-state_part_in_r²SCAN_eV": -0.06}], "in_r²SCAN": {"bader_charge_without_and_with_the_hole_e": [3.12, 3.02], "correction_for_the_hole's_images_already_included_eV": 2.29}}, {"line": "O 1s", "atom": "O4", "which_is": "surface O bonded to H, and to C of the species", "atoms_like_it_with_itself": 1, "bond_lengths_ang": {"H": [0.99], "species C": [1.36]}, "hydrogen_bonds": ["donated to O, 1.74 Å from the H", "accepted from O, 1.78 Å from the H"], "height_over_the_clean_face's_outermost_heavy_atom_ang": 0.7, "binding_energy_eV": {"r²SCAN": 539.08, "HSE06": 539.11, "PBEsol": 539.07}, "shifts": [{"from": "the substrate's own line", "eV": {"r²SCAN": 1.08, "HSE06": 1.13, "PBEsol": 1.09}, "initial-state_part_in_r²SCAN_eV": 0.6, "final-state_part_in_r²SCAN_eV": 0.48}], "in_r²SCAN": {"bader_charge_without_and_with_the_hole_e": [-1.26, -0.74], "correction_for_the_hole's_images_already_included_eV": 2.42}}], "agreement_of_the_functionals": {"shifts_whose_sign_they_agree_on": 4, "shifts_whose_sign_they_disagree_on": 0, "their_mean_span": "0.08 eV, or 5% of the shifts' mean size"}, "clean_face's_top_atoms'_binding_energies_in_r²SCAN_eV": ["O bonded to H and Si, 0.3 Å deep: 538.32", "Si bonded to 4 O, 1.0 Å deep: 108.69", "O bonded to 2 Si, 1.5 Å deep: 538.17", "O bonded to 2 Si, 2.3 Å deep: 538.12", "Si bonded to 4 O, 2.8 Å deep: 108.73"], "structure": {"about": "In Å, with z along the outward normal. The atoms with lines are numbered, and the rest of the species and the slab's nearest atoms follow.", "cell_ang": [[12.878, 0.0, 0.0], [-6.439, 11.153, 0.0], [0.0, 0.0, 21.0]], "atoms": ["C1 0.00 0.00 0.00", "F2 -0.48 -1.14 0.62", "Si3 0.80 -0.56 -1.64", "O4 -0.98 0.94 0.01", "F 1.00 0.49 0.80", "H -1.81 0.55 -0.35", "O 1.90 0.50 -2.15", "O -0.33 -0.71 -2.80", "O 1.66 -1.87 -1.23", "H -0.21 2.45 -0.51", "H 1.22 -2.67 -0.87", "O -3.33 -0.03 -0.97", "O 0.35 3.14 -0.93", "H 3.41 -1.33 -0.65", "O -2.77 2.13 -2.14", "Si 2.31 1.36 -3.46", "Si -1.36 -1.81 -3.40", "H -3.71 -0.91 -0.77", "O -1.81 -2.69 -2.13", "O 1.97 -2.73 -4.12", "Si -4.04 1.24 -1.68", "H -0.26 -4.43 -0.61", "O 1.00 2.04 -4.10", "O 0.70 -4.29 -0.63", "H 2.42 3.47 -0.59"]}, "run_times": ["the ground state of a slab in VASP, in PBEsol and then r²SCAN and then HSE06, with its answer to a field (150 atoms): 1,789 s on 16 vCPUs (AMD EPYC).", "a core hole of a slab in VASP, in PBEsol and then r²SCAN and then HSE06, 4 runs (150 atoms): 922 to 1,252 s each on 16 vCPUs (AMD EPYC)."]}